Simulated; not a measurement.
{"formula": "InAlSb2", "space_group": "P-4m2", "property": "surface energy and band edges", "of": {"face": "(1 0 1)", "terminations": ["InAl, with Sb at 0.85 Å beneath it as cut", "Sb, with Sb at 0.12 Å and InAl at 0.98 Å beneath it as cut"]}, "method": {"name": "r²SCAN+rVV10 on a slab", "program": "dft"}, "notes": ["The cut breaks 2.9 Al–Sb (2.68 Å) and 2.9 In–Sb (2.81 Å) bonds per nm², for the two new faces together.", "The slab's two sides differ, so its energy and stress are their means, and any pair of numbers is in the order of the terminations.", "The slab is bare and stoichiometric. A learned potential (PET-OMat) chose its cut.", "The values leave out spin–orbit coupling.", "The remaining notes are on the crystal's structure and ground state.", "Without spin–orbit coupling, a narrow gap in r²SCAN+rVV10 of a compound of Sb, Te, Hg or Tl can be too wide as well as too narrow.", "With spin–orbit coupling a gap in r²SCAN+rVV10 is usually too narrow, so it needn't be nearer the real one than the gap without."], "caution": "Some of these results are doubtful; see the notes after them.", "structure": {"cell": {"a": 4.476, "c": 6.34}, "sites": [["In", "1a", 0, 0, 0], ["Al", "1c", 0.5, 0.5, 0.5], ["Sb", "2g", 0, 0.5, 0.2669]], "relaxed_in": "r²SCAN+rVV10", "starting_structure": "a calculated one from the Materials Project", "slab": {"atoms": 48, "thickness_A": 21.9, "surface_cell": {"a": 8.95, "b": 8.96, "gamma": 60.0}}}, "values": {"mean_surface_energy_J_per_m2": null, "ionisation_energy_eV": null, "electron_affinity_eV": null}, "ground_state": {"method": "r²SCAN+rVV10", "program": "dft", "energy_above_hull_meV_per_atom": 8, "magnetic_order": "none"}, "notes_on_the_results": {"notes": ["As cut, the slab has an electric field inside, from a polar cut or from charge that passes between its sides, and it wasn't relaxed. Another termination of this face needn't have one. Such a field tilts a slab's levels, and makes its energy depend on its thickness. So its figures are unreliable, and none is given as a value.", "The remaining notes are on the crystal's structure and ground state.", "The crystal lies 8 meV per atom above another structure of this formula, one from Alexandria in space group I-42d."], "on_the_method": {"known_error": "None applies, since it gives no value."}}, "run_times": {"this_property": ["The learned potential PET-OMat, first guess at the structure, which DFT may not use (4 atoms): 8 s on 4 vCPUs (Intel Xeon).", "The learned potential PET-OMat, screening and relaxations of candidate slabs, 4 runs (at most 128 atoms): from 37 s (1 face) to 4.8 min (12 faces) on 16 vCPUs (AMD EPYC), summing to 7.2 min.", "r²SCAN+rVV10 single point, 8 runs: from 10 s (24 atoms, 25 k-points, cell with vacuum) to 94 s (48 atoms, 49 k-points, cell with vacuum) on 16 vCPUs (AMD EPYC), summing to 4.1 min.", "r²SCAN+rVV10 single point, 10 runs: from 6 s (4 atoms, 120 k-points) to 54 s (28 atoms, 20 k-points, cell with vacuum) on 4 vCPUs, summing to 3.4 min.", "r²SCAN+rVV10 relaxation in a fixed cell, 4 runs (cell with vacuum): from 11 s (16 atoms, 12 k-points, 4 steps) to 56 s (40 atoms, 12 k-points, 6 steps) on 16 vCPUs, summing to 1.9 min.", "r²SCAN+rVV10 relaxation in a fixed cell, 2 runs (cell with vacuum, 5 steps): 34 s (16 atoms, 9 k-points) and 91 s (28 atoms, 6 k-points) on 4 vCPUs (Intel Xeon 6975P-C).", "r²SCAN+rVV10 single point with band energies, 3 runs (cell with vacuum): from 18 s (24 atoms, 25 k-points, bands at 10 k-points) to 86 s (24 atoms, 35 k-points, bands at 26 k-points) on 16 vCPUs, summing to 2.8 min.", "r²SCAN+rVV10 single point with band energies, 2 runs (4 atoms, bands at 1 k-point): 5 s (108 k-points) and 6 s (64 k-points) on 4 vCPUs (AMD EPYC).", "HSE06 single point with band energies (4 atoms, 108 k-points, bands at 2 k-points): 19 s on 16 vCPUs (Intel Xeon).", "HSE06 single point, 3 runs (cell with vacuum): from 2.3 min (16 atoms, 9 k-points) to 14 min (28 atoms, 6 k-points) on 16 vCPUs (AMD EPYC), summing to 19 min.", "Together these used 9.8 vCPU-hours.", "These runs were for 4 cuts of its faces together."]}}